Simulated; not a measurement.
{"material": "amorphous Ge₂₅S₄₈Te₂₇", "nominal_atomic_percent": {"Ge": 25.0, "S": 48.0, "Te": 27.0}, "how_its_cells_were_made": "A learned potential (a NEP) cooled 6 melts of about 100 atoms (starting temperature 1200 K) at 0.7 K/ps, under 0.3 GPa, and another, PET-MAD, annealed them. VASP, in r²SCAN+rVV10 without spin, then relaxed each glass's atoms and volume at 0 K. The melts were cooled under a load, which was chosen to bring six trial glasses near their measured densities. So fast a quench leaves more disorder than a real glass has, and the composition may really crystallise or unmix.", "cell": "Number 4 of 6. One cell's values scatter about the glass's.", "atoms_in_the_cell": {"Ge": 25, "S": 48, "Te": 27}, "structure": {"method": "A learned potential's quench, last relaxed in r²SCAN+rVV10 by our DFT code.", "cubic_cell_side_angstrom": 14.611, "positions_angstrom": {"Ge": [[12.19, 1.53, 12.0], [8.97, 11.91, 11.38], [14.27, 14.18, 10.11], [4.58, 13.35, 4.34], [14.15, 2.97, 9.34], [2.59, 10.73, 3.55], [12.76, 7.4, 12.34], [8.98, 10.74, 2.86], [6.53, 4.14, 7.74], [8.11, 10.08, 8.55], [12.81, 7.31, 1.15], [7.62, 13.79, 3.23], [10.74, 2.84, 14.24], [5.86, 3.78, 12.37], [5.46, 6.67, 14.09], [7.5, 4.21, 0.7], [0.86, 7.91, 3.14], [8.39, 12.75, 0.02], [9.09, 4.63, 6.32], [5.27, 1.87, 10.22], [5.9, 7.69, 7.98], [8.55, 8.3, 5.58], [9.84, 3.58, 2.95], [1.85, 13.9, 2.3], [6.58, 13.39, 11.69]], "S": [[5.56, 13.76, 2.38], [7.76, 2.89, 2.46], [8.01, 11.95, 4.45], [2.97, 8.6, 3.07], [11.85, 9.29, 13.05], [5.76, 3.09, 14.45], [2.46, 11.85, 1.62], [11.26, 2.36, 1.72], [6.8, 14.12, 13.79], [14.34, 8.93, 1.51], [9.45, 9.97, 6.72], [2.78, 0.61, 0.76], [6.98, 4.43, 5.58], [12.79, 3.16, 13.37], [4.36, 11.18, 4.79], [7.2, 2.48, 11.14], [0.04, 4.74, 10.65], [10.01, 6.69, 6.22], [9.77, 5.74, 2.75], [0.61, 11.11, 4.61], [8.6, 8.57, 3.35], [10.13, 12.24, 13.27], [13.72, 6.24, 13.99], [5.66, 8.86, 13.85], [9.16, 14.1, 1.64], [7.64, 8.01, 9.31], [11.44, 5.82, 11.5], [8.4, 13.87, 10.46], [2.56, 14.31, 4.39], [1.05, 12.44, 10.24], [6.79, 6.25, 1.24], [5.4, 2.22, 8.01], [10.17, 1.16, 12.86], [6.25, 11.12, 8.3], [12.06, 2.31, 9.86], [6.93, 11.19, 11.93], [13.43, 14.31, 12.18], [9.9, 10.59, 9.9], [5.18, 5.66, 8.61], [6.38, 7.94, 5.8], [3.92, 3.17, 11.45], [8.63, 4.11, 8.47], [7.55, 0.75, 4.84], [6.46, 5.89, 12.21], [14.25, 8.17, 10.8], [9.26, 4.48, 13.92], [7.75, 10.82, 0.97], [1.02, 1.34, 9.76]], "Te": [[12.99, 11.24, 7.98], [14.27, 3.66, 6.82], [2.19, 5.54, 9.97], [2.94, 5.94, 14.16], [3.86, 9.25, 8.27], [1.04, 11.8, 7.88], [11.01, 13.23, 4.75], [4.22, 9.06, 11.89], [6.2, 13.96, 6.26], [2.03, 2.78, 1.58], [12.38, 13.91, 8.31], [10.8, 6.64, 9.35], [2.03, 8.46, 13.4], [13.97, 14.56, 2.21], [12.45, 5.76, 3.18], [14.41, 8.94, 5.28], [3.53, 4.62, 5.35], [0.71, 5.39, 3.23], [13.3, 7.61, 8.64], [4.4, 14.06, 10.52], [4.28, 3.17, 3.17], [1.86, 7.21, 7.74], [13.45, 14.47, 4.92], [10.7, 2.89, 5.31], [10.62, 8.43, 0.35], [11.54, 11.13, 2.95], [2.33, 2.87, 7.07]]}}, "density": {"method": "The volume that VASP's r²SCAN+rVV10 gave after the learned potential's quench.", "known_error": "It was about 4% under the measured density in 32 chalcogenide glasses and films.", "g_per_cm3": 3.62}, "thermal_conductivity": {"method": "Calculated by the harmonic theory of Allen and Feldman, in r²SCAN+rVV10 without spin, by our plane-wave PAW DFT code. That relaxed the cell's atoms again at its volume, to 0.003 eV/Å, and found its force constants by perturbation theory, at 300 eV and Γ. They were interpolated to 4×4×4 wavevectors. The long-ranged forces of the Born charges are left out in this cell, where the filled and empty levels at that k-point, which may be a defect's, lie within 0.5 eV, and the levels there are smeared by 0.05 eV. A mode's diffusivity sums its couplings to the others by the heat flux, and we gave that sum's delta function a Gaussian's standard deviation of 0.5 meV, which is four spacings of the lower half of the modes. The modes have Bose–Einstein statistics, and the structure is frozen at every temperature. Anharmonicity, the long free paths of sound waves, any electrons' heat and a film's interfaces are left out.", "known_error": "It usually reads low, and it failed its check on changes. For about 35 chalcogenide glasses and films at room temperature, it gave a median of about 0.75 of the measured value, and 0.6 to 1.15 for eight in ten. Most bulk selenides read about 0.7, as did Ge₂Sb₂Te₅, the best-measured film, while one laboratory's films and two Te-rich glasses mostly read high. It followed the changes among bulk Ge–Ga–Se glasses, but among like tellurides it did worse than assuming none. Other temperatures are unchecked, and many such glasses soften or crystallise below 600 K.", "cautions": ["Some of these results are doubtful; see the notes after them."], "at_300_k_w_per_m_k": 0.135, "along_x_y_and_z_at_300_k_w_per_m_k": [0.115, 0.13, 0.16], "by_temperature_w_per_m_k": {"100 K": 0.116, "150 K": 0.126, "200 K": 0.131, "250 K": 0.133, "300 K": 0.135, "400 K": 0.137, "500 K": 0.138, "600 K": 0.138}, "notes_on_the_results": {"cautions": ["In this cell, some interpolated modes away from Γ are imaginary, and are left out."]}}, "run_times": ["r²SCAN+rVV10 relaxation, perturbation theory and Allen–Feldman sums in our DFT code (100 atoms): 876 s on 16 vCPUs (AMD EPYC)."]}